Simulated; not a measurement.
{"formula": "MgBeO2", "space_group": "Pna2_1", "property": "Raman spectrum", "method": {"name": "harmonic modes at Γ, from force constants, Born charges and Raman tensors by perturbation theory in r²SCAN, with Placzek's formula for a powder's areas at 532 nm and 300 K, off resonance", "program": "The DFT code, with our own scripts for the modes, their symmetries and their areas", "known_error": "In our tests on 40 insulators, half of 110 measured Raman lines were met within 1.4%, and nine in ten within 7%; the line of largest area was the one that is measured strongest in 8 of 10 crystals (whose spectra we took from memory), and no efficiency was set against a measured one."}, "notes": ["Strongest means of largest area. Widths aren't calculated, and a narrow line may stand taller.", "Only a few kinds of bond are examined in naming a mode's motion, so it may also stretch others.", "The remaining notes are on the crystal's structure and ground state.", "The gap in r²SCAN is typically 20 to 30% too narrow, by our tests."], "caution": "Some of these results are doubtful; see the notes after them.", "structure": {"cell": {"a": 5.135, "b": 6.017, "c": 4.679}, "sites": [["Mg", "4a", 0.099, 0.1213, 0], ["Be", "4a", 0.0703, 0.6247, 0.0152], ["O", "4a", 0.0468, 0.5982, 0.3634], ["O", "4a", 0.1083, 0.1504, 0.4261]], "relaxed_in": "r²SCAN", "starting_structure": "a calculated one from the Alexandria database"}, "values": {"lines_allowed_by_symmetry": 45, "strongest_line_cm-1": 536, "strongest_line_percent_of_area": 16, "strongest_line_efficiency_1e-9_per_cm_per_sr": 5.3, "total_efficiency_1e-9_per_cm_per_sr": 34, "lines": [{"frequency_cm-1": 197, "symmetry": "B1", "area_percent_of_strongest": 3, "kinetic_energy_and_motion": "Mg 47%, O 46%"}, {"frequency_cm-1": 207, "symmetry": "A1", "area_percent_of_strongest": 2, "kinetic_energy_and_motion": "Mg 65%, O 34%"}, {"frequency_cm-1": 212, "symmetry": "A2", "area_percent_of_strongest": 2, "kinetic_energy_and_motion": "Mg 47%, O 45%"}, {"frequency_cm-1": 236, "symmetry": "A2", "area_percent_of_strongest": "<1", "kinetic_energy_and_motion": "Mg 85%"}, {"frequency_cm-1": 290, "symmetry": "A1", "area_percent_of_strongest": 13, "kinetic_energy_and_motion": "O 48%, Mg 46%"}, {"frequency_cm-1": 299, "symmetry": "B2", "area_percent_of_strongest": 3, "kinetic_energy_and_motion": "Mg 47%, O 43%"}, {"frequency_cm-1": 304, "symmetry": "B1", "area_percent_of_strongest": 2, "kinetic_energy_and_motion": "Mg 65%, O 26%"}, {"frequency_cm-1": 336, "symmetry": "B2", "area_percent_of_strongest": 9, "kinetic_energy_and_motion": "Mg 93%"}, {"frequency_cm-1": 338, "symmetry": "A2", "area_percent_of_strongest": 2, "kinetic_energy_and_motion": "O 55%, Mg 37%"}, {"frequency_cm-1": 370, "symmetry": "A1", "area_percent_of_strongest": 66, "kinetic_energy_and_motion": "Mg 60%, O 34%"}, {"frequency_cm-1": 394, "symmetry": "A1", "area_percent_of_strongest": 34, "kinetic_energy_and_motion": "O 60%, Mg 24%, Be 16%"}, {"frequency_cm-1": 403, "symmetry": "B1", "area_percent_of_strongest": 8, "kinetic_energy_and_motion": "O 57%, Mg 31%"}, {"frequency_cm-1": 415, "symmetry": "A2", "area_percent_of_strongest": 2, "kinetic_energy_and_motion": "O 58%, Mg 24%, Be 18%"}, {"frequency_cm-1": 431, "symmetry": "A2", "area_percent_of_strongest": 23, "kinetic_energy_and_motion": "O 69%, Mg 20%"}, {"frequency_cm-1": 443, "symmetry": "B1", "area_percent_of_strongest": 14, "kinetic_energy_and_motion": "O 64%, Mg 25%"}, {"frequency_cm-1": 445, "symmetry": "B2", "area_percent_of_strongest": 10, "kinetic_energy_and_motion": "O 56%, Mg 41%"}, {"frequency_cm-1": 464, "symmetry": "B2", "area_percent_of_strongest": 1, "kinetic_energy_and_motion": "O 74%, Mg 20%"}, {"frequency_cm-1": 468, "symmetry": "A2", "area_percent_of_strongest": 18, "kinetic_energy_and_motion": "O 60%, Mg 38%"}, {"frequency_cm-1": 502, "symmetry": "B1", "area_percent_of_strongest": "<1", "kinetic_energy_and_motion": "O 56%, Mg 31%"}, {"frequency_cm-1": 521, "symmetry": "A1", "area_percent_of_strongest": 19, "kinetic_energy_and_motion": "O 75%, Mg 23%"}, {"frequency_cm-1": 532, "symmetry": "B1", "area_percent_of_strongest": 1, "kinetic_energy_and_motion": "O 57%, Mg 40%"}, {"frequency_cm-1": 536, "symmetry": "A1", "area_percent_of_strongest": 100, "kinetic_energy_and_motion": "O 86%"}, {"frequency_cm-1": 550, "symmetry": "B2", "area_percent_of_strongest": "<1", "kinetic_energy_and_motion": "O 69%, Be 28%; stretches Be–O"}, {"frequency_cm-1": 552, "symmetry": "B2", "area_percent_of_strongest": 9, "kinetic_energy_and_motion": "O 60%, Mg 36%"}, {"frequency_cm-1": 557, "symmetry": "A1", "area_percent_of_strongest": 88, "kinetic_energy_and_motion": "Be 54%, O 38%; stretches Be–O"}, {"frequency_cm-1": 560, "symmetry": "B1", "area_percent_of_strongest": 10, "kinetic_energy_and_motion": "Be 61%, O 32%; stretches Be–O"}, {"frequency_cm-1": 568, "symmetry": "A2", "area_percent_of_strongest": 11, "kinetic_energy_and_motion": "O 91%"}, {"frequency_cm-1": 576, "symmetry": "A2", "area_percent_of_strongest": 28, "kinetic_energy_and_motion": "O 73%, Mg 17%"}, {"frequency_cm-1": 583, "symmetry": "A1", "area_percent_of_strongest": 22, "kinetic_energy_and_motion": "O 59%, Mg 24%, Be 17%"}, {"frequency_cm-1": 593, "symmetry": "B2", "area_percent_of_strongest": 5, "kinetic_energy_and_motion": "O 79%, Mg 16%"}, {"frequency_cm-1": 596, "symmetry": "A1", "area_percent_of_strongest": 24, "kinetic_energy_and_motion": "O 82%"}, {"frequency_cm-1": 615, "symmetry": "A2", "area_percent_of_strongest": 2, "kinetic_energy_and_motion": "O 63%, Be 24%"}, {"frequency_cm-1": 621, "symmetry": "B2", "area_percent_of_strongest": 8, "kinetic_energy_and_motion": "O 64%, Be 32%"}, {"frequency_cm-1": 625, "symmetry": "B1", "area_percent_of_strongest": 7, "kinetic_energy_and_motion": "O 73%, Be 20%"}, {"frequency_cm-1": 658, "symmetry": "B1", "area_percent_of_strongest": 3, "kinetic_energy_and_motion": "O 92%"}, {"frequency_cm-1": 689, "symmetry": "B2", "area_percent_of_strongest": 7, "kinetic_energy_and_motion": "Be 52%, O 48%; stretches Be–O"}, {"frequency_cm-1": 693, "symmetry": "A2", "area_percent_of_strongest": 2, "kinetic_energy_and_motion": "Be 80%; stretches Be–O"}, {"frequency_cm-1": 705, "symmetry": "A1", "area_percent_of_strongest": 20, "kinetic_energy_and_motion": "Be 92%; stretches Be–O"}, {"frequency_cm-1": 719, "symmetry": "A1", "area_percent_of_strongest": 22, "kinetic_energy_and_motion": "Be 71%, O 29%; stretches Be–O"}, {"frequency_cm-1": 720, "symmetry": "A2", "area_percent_of_strongest": 4, "kinetic_energy_and_motion": "Be 72%, O 27%; stretches Be–O"}, {"frequency_cm-1": 728, "symmetry": "B2", "area_percent_of_strongest": 9, "kinetic_energy_and_motion": "Be 69%, O 30%; stretches Be–O"}, {"frequency_cm-1": 761, "symmetry": "B1", "area_percent_of_strongest": "<1", "kinetic_energy_and_motion": "Be 79%, O 17%; stretches Be–O"}, {"frequency_cm-1": 777, "symmetry": "A2", "area_percent_of_strongest": 23, "kinetic_energy_and_motion": "Be 64%, O 30%; stretches Be–O"}, {"frequency_cm-1": 786, "symmetry": "B2", "area_percent_of_strongest": 3, "kinetic_energy_and_motion": "Be 76%, O 22%; stretches Be–O"}, {"frequency_cm-1": 854, "symmetry": "B1", "area_percent_of_strongest": 4, "kinetic_energy_and_motion": "Be 68%, O 30%; stretches Be–O"}], "optical_modes_by_where_symmetry_allows_them": {"Raman": "12A2", "Raman and infrared": "11A1 + 11B1 + 11B2"}, "mean_electronic_permittivity": 2.89}, "ground_state": {"method": "r²SCAN", "program": "dft", "energy_above_hull_meV_per_atom": 103, "magnetic_order": "none"}, "notes_on_the_results": {"notes": ["The line at 557 cm⁻¹ is 88% as strong as the strongest, so a small error could make them change places.", "In the vibration at 536 cm⁻¹, with the largest move of an atom taken as 0.1 Å, the first-order changes of length include −0.05 to +0.13 Å for Be–O (1.63 to 1.71 Å long, and changing most at 1.69) and −0.08 to 0.00 Å for Mg–O (1.93 to 2.00 Å long, and changing most at 1.98).", "For the three strongest lines, the sites with at least 15% of the kinetic energy are: O2 (62%) and O1 (24%) in the A1 line at 536 cm⁻¹; Be (54%) and O2 (29%) in the A1 line at 557 cm⁻¹; Mg (60%) and O1 (21%) in the A1 line at 370 cm⁻¹. An element's sites are numbered in the structure's order.", "Polar modes are given at their transverse frequencies, with only the Raman area that is scattered within about 15 cm⁻¹ of those. Their longitudinal and oblique waves scatter at other frequencies, up to 957 cm⁻¹, and are left out of the lines, the total and the shares.", "A separate calculation of its harmonic spectrum, by frozen waves, found no imaginary mode at its own wavevectors."]}, "run_times": {"this_property": ["r²SCAN DFPT Γ-point phonons, permittivity and Born charges with their ground state (16 atoms, 72 k-points, further k-points of its own for the field's response): 23 s on 16 vCPUs (AMD EPYC).", "r²SCAN DFPT Raman tensors and χ⁽²⁾ with their ground state (16 atoms, 36 k-points, 100-point k-mesh for the density and further k-points of its own for the field's response): 50 s on 16 vCPUs (AMD EPYC).", "Together these used 19 vCPU-minutes."]}}